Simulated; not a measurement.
{"series": "Ions by the loss of Et from GeEtX3, in the gas", "what_changes": "the ligand X", "about": "These values are gathered from the members' own records, and the series may have further members that aren't given here. A pair of members is compared in the methods that have both. The methods disagree on it if two put it in opposite orders, each by more than any stated margin, and it's otherwise too close to tell if one is within that margin. Signs are counted likewise. A percentage is null where the mean size is within the margin. Agreement between methods doesn't show that they're right.", "quantities": [{"quantity": "the threshold at 0 K of dissociative attachment, with the electron on what is lost, in eV", "methods_and_checks": ["A threshold is the least energy that an electron has to bring for the parts at rest, with no barrier or resonance calculated, and a negative one means that the step gives out energy. Single points in PySCF, in a triple-zeta basis with diffuse functions (quadruple zeta for CCSD(T)), on ωB97X-D3(BJ) structures, with a shared spin–orbit shift and, unless the value is vertical, zero-point energy. A member may never have been made. Each ion has the lowest form that any start reached. Other isomers weren't searched for, and may lie lower. Thresholds of attachment aren't checked against measurements."], "members": [{"member": "e⁻ + GeH3Et → GeH3 + C2H5⁻ (X = H)", "ωB97M-V": 3.38, "PBE0-D3(BJ)": 3.44, "r²SCAN-D4": 3.32, "B2GP-PLYP-D3(BJ)": 3.49, "CCSD(T)": 3.41}, {"member": "e⁻ + GeMe3Et → GeMe3 + C2H5⁻ (X = Me)", "ωB97M-V": 3.51, "PBE0-D3(BJ)": 3.54, "r²SCAN-D4": 3.41, "B2GP-PLYP-D3(BJ)": 3.59, "CCSD(T)": 3.57}, {"member": "e⁻ + GeEtCl3 → GeCl3 + C2H5⁻ (X = Cl)", "ωB97M-V": 3.48, "PBE0-D3(BJ)": 3.51, "r²SCAN-D4": 3.37, "B2GP-PLYP-D3(BJ)": 3.6, "CCSD(T)": 3.58}], "agreement": {"margin": 0.05, "all methods": {"on_each_member's_sign": {"agree": 3, "disagree": 0}, "on_each_pair's_order": {"agree": 1, "disagree": 0, "too_close_to_tell": 2}}, "PBE0-D3(BJ) against ωB97M-V": {"on_each_member's_sign": {"agree": 3, "disagree": 0}, "on_each_pair's_order": {"agree": 2, "disagree": 0, "too_close_to_tell": 1}, "mean_difference": 0.04, "mean_absolute_difference_as_percent_of_the_mean_size": 1.2, "mean_absolute_difference_in_changes_between_members_as_percent_of_their_mean_size": 23.1}, "r²SCAN-D4 against ωB97M-V": {"on_each_member's_sign": {"agree": 3, "disagree": 0}, "on_each_pair's_order": {"agree": 1, "disagree": 0, "too_close_to_tell": 2}, "mean_difference": -0.09, "mean_absolute_difference_as_percent_of_the_mean_size": 2.6, "mean_absolute_difference_in_changes_between_members_as_percent_of_their_mean_size": 38.5}, "B2GP-PLYP-D3(BJ) against ωB97M-V": {"on_each_member's_sign": {"agree": 3, "disagree": 0}, "on_each_pair's_order": {"agree": 2, "disagree": 0, "too_close_to_tell": 1}, "mean_difference": 0.103, "mean_absolute_difference_as_percent_of_the_mean_size": 3.0, "mean_absolute_difference_in_changes_between_members_as_percent_of_their_mean_size": 30.8}, "CCSD(T) against ωB97M-V": {"on_each_member's_sign": {"agree": 3, "disagree": 0}, "on_each_pair's_order": {"agree": 2, "disagree": 0, "too_close_to_tell": 1}, "mean_difference": 0.0633, "mean_absolute_difference_as_percent_of_the_mean_size": 1.8, "mean_absolute_difference_in_changes_between_members_as_percent_of_their_mean_size": 53.8}}}, {"quantity": "the threshold at 0 K of dissociative ionisation, in eV", "methods_and_checks": ["A threshold is the least energy that an electron has to bring for the parts at rest, with no barrier or resonance calculated, and a negative one means that the step gives out energy. Single points in PySCF, in a triple-zeta basis with diffuse functions (quadruple zeta for CCSD(T)), on ωB97X-D3(BJ) structures, with a shared spin–orbit shift and, unless the value is vertical, zero-point energy. A member may never have been made. Each ion has the lowest form that any start reached. Other isomers weren't searched for, and may lie lower. The check that follows covers only the members that are marked as within it. On 16 measured thresholds of dissociative ionisation (of halomethanes, three hydrides and three carbonyls), ωB97M-V is off by a mean of 0.25 eV (2.1%), which passes the limit of 3% that was set beforehand, as do its trends."], "members": [{"member": "e⁻ + GeH3Et → GeH3⁺ + C2H5 + 2 e⁻ (X = H)", "ωB97M-V": 11.03, "PBE0-D3(BJ)": 11.07, "r²SCAN-D4": 11.03, "B2GP-PLYP-D3(BJ)": 11.05, "CCSD(T)": 11.16}, {"member": "e⁻ + GeMe3Et → GeMe3⁺ + C2H5 + 2 e⁻ (X = Me)", "ωB97M-V": 9.5, "PBE0-D3(BJ)": 9.42, "r²SCAN-D4": 9.34, "B2GP-PLYP-D3(BJ)": 9.51, "CCSD(T)": 9.67}, {"member": "e⁻ + GeEtCl3 → GeCl3⁺ + C2H5 + 2 e⁻ (X = Cl)", "ωB97M-V": 11.72, "PBE0-D3(BJ)": 11.65, "r²SCAN-D4": 11.53, "B2GP-PLYP-D3(BJ)": 11.72, "CCSD(T)": 11.79}], "agreement": {"margin": 0.05, "all methods": {"on_each_member's_sign": {"agree": 3, "disagree": 0}, "on_each_pair's_order": {"agree": 3, "disagree": 0}}, "PBE0-D3(BJ) against ωB97M-V": {"on_each_member's_sign": {"agree": 3, "disagree": 0}, "on_each_pair's_order": {"agree": 3, "disagree": 0}, "mean_difference": -0.0367, "mean_absolute_difference_as_percent_of_the_mean_size": 0.6, "mean_absolute_difference_in_changes_between_members_as_percent_of_their_mean_size": 5.4}, "r²SCAN-D4 against ωB97M-V": {"on_each_member's_sign": {"agree": 3, "disagree": 0}, "on_each_pair's_order": {"agree": 3, "disagree": 0}, "mean_difference": -0.117, "mean_absolute_difference_as_percent_of_the_mean_size": 1.1, "mean_absolute_difference_in_changes_between_members_as_percent_of_their_mean_size": 8.6}, "B2GP-PLYP-D3(BJ) against ωB97M-V": {"on_each_member's_sign": {"agree": 3, "disagree": 0}, "on_each_pair's_order": {"agree": 3, "disagree": 0}, "mean_difference": 0.01, "mean_absolute_difference_as_percent_of_the_mean_size": 0.1, "mean_absolute_difference_in_changes_between_members_as_percent_of_their_mean_size": 0.9}, "CCSD(T) against ωB97M-V": {"on_each_member's_sign": {"agree": 3, "disagree": 0}, "on_each_pair's_order": {"agree": 3, "disagree": 0}, "mean_difference": 0.123, "mean_absolute_difference_as_percent_of_the_mean_size": 1.1, "mean_absolute_difference_in_changes_between_members_as_percent_of_their_mean_size": 4.5}}}, {"quantity": "the threshold at 0 K of dissociative attachment, with the electron on what remains, in eV", "methods_and_checks": ["A threshold is the least energy that an electron has to bring for the parts at rest, with no barrier or resonance calculated, and a negative one means that the step gives out energy. Single points in PySCF, in a triple-zeta basis with diffuse functions (quadruple zeta for CCSD(T)), on ωB97X-D3(BJ) structures, with a shared spin–orbit shift and, unless the value is vertical, zero-point energy. A member may never have been made. Each ion has the lowest form that any start reached. Other isomers weren't searched for, and may lie lower. Thresholds of attachment aren't checked against measurements."], "members": [{"member": "e⁻ + GeH3Et → GeH3⁻ + C2H5 (X = H)", "ωB97M-V": 1.51, "PBE0-D3(BJ)": 1.48, "r²SCAN-D4": 1.3, "B2GP-PLYP-D3(BJ)": 1.62, "CCSD(T)": 1.58}, {"member": "e⁻ + GeMe3Et → GeMe3⁻ + C2H5 (X = Me)", "ωB97M-V": 2.05, "PBE0-D3(BJ)": 2.05, "r²SCAN-D4": 1.84, "B2GP-PLYP-D3(BJ)": 2.09, "CCSD(T)": 2.09}, {"member": "e⁻ + GeEtCl3 → GeCl3⁻ + C2H5 (X = Cl)", "ωB97M-V": -0.64, "PBE0-D3(BJ)": -0.61, "r²SCAN-D4": -0.78, "B2GP-PLYP-D3(BJ)": -0.55, "CCSD(T)": -0.49}], "agreement": {"margin": 0.05, "all methods": {"on_each_member's_sign": {"agree": 3, "disagree": 0}, "on_each_pair's_order": {"agree": 3, "disagree": 0}}, "PBE0-D3(BJ) against ωB97M-V": {"on_each_member's_sign": {"agree": 3, "disagree": 0}, "on_each_pair's_order": {"agree": 3, "disagree": 0}, "mean_difference": 0.0, "mean_absolute_difference_as_percent_of_the_mean_size": 1.4, "mean_absolute_difference_in_changes_between_members_as_percent_of_their_mean_size": 2.2}, "r²SCAN-D4 against ωB97M-V": {"on_each_member's_sign": {"agree": 3, "disagree": 0}, "on_each_pair's_order": {"agree": 3, "disagree": 0}, "mean_difference": -0.187, "mean_absolute_difference_as_percent_of_the_mean_size": 13.3, "mean_absolute_difference_in_changes_between_members_as_percent_of_their_mean_size": 2.6}, "B2GP-PLYP-D3(BJ) against ωB97M-V": {"on_each_member's_sign": {"agree": 3, "disagree": 0}, "on_each_pair's_order": {"agree": 3, "disagree": 0}, "mean_difference": 0.08, "mean_absolute_difference_as_percent_of_the_mean_size": 5.7, "mean_absolute_difference_in_changes_between_members_as_percent_of_their_mean_size": 2.6}, "CCSD(T) against ωB97M-V": {"on_each_member's_sign": {"agree": 3, "disagree": 0}, "on_each_pair's_order": {"agree": 3, "disagree": 0}, "mean_difference": 0.0867, "mean_absolute_difference_as_percent_of_the_mean_size": 6.2, "mean_absolute_difference_in_changes_between_members_as_percent_of_their_mean_size": 4.1}}}]}